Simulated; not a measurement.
{"subject": "Diffusion of one Ir adatom on Cu(111) under 3% of biaxial tension", "series": ["Adatoms on Cu(111) under 3% of biaxial tension, in which the adatom changes", "Ir adatoms on Cu(111), under strain, in which the biaxial strain changes"], "substrate": "The cell has Cu₆₄ and one adatom, in 10.37 × 10.37 Å at 60°, and is 21.7 Å high. It was cut from the fcc crystal (a = 3.561 Å in r²SCAN+rVV10), with close-packed rows along x, and its lowest 32 atoms are held. The clean slab was relaxed in each semilocal method, also from one random shake, which found nothing lower by over 0.02 eV. No other reconstruction was tried, whatever the real face does.", "method": {"r²SCAN+rVV10": "Plane-wave PAW in the DFT code, with a cutoff of 570 eV (the middle of a smooth one), 3 × 3 k-points centred on Γ, Gaussian smearing of 0.15 eV extrapolated to zero, and a dipole correction. Spin is collinear, with a free moment. Each site and saddle is converged to 0.03 eV/Å on DFT's own forces, and each saddle's DFT curvature along its path is negative or nearly zero, unless a doubt says otherwise. Forces had an SCF tolerance of 1e-6 eV an atom, which is looser than the default. Each energy had the default, and the program's search for lower electronic states.", "PBEsol": "Converged in the same way at its own lattice constant (+0.1%), with a cutoff of 420 eV. Its points began at r²SCAN+rVV10's, and it had no search of its own for other sites or paths.", "RPBE": "Converged in the same way at its own lattice constant (+3.2%), with a cutoff of 420 eV. Its points began at r²SCAN+rVV10's, and it had no search of its own for other sites or paths.", "search": "The learned potential PET-MAD-S v1.6.0, corrected to this case's 13 r²SCAN+rVV10 points, proposed the structures. From 6 unlike places it found 3 sites and traced 3 paths between sites, and 6 exchanges with one surface atom, of which DFT followed the lowest if it came within about 0.6 eV of the hops. Every energy here is DFT's, but which sites a saddle joins, and the stability of each point in other directions, rest on that corrected potential. An exchange that DFT didn't follow can still end far below the adatom's lowest site.", "left_out": "The energies have no zero-point or thermal part, and no spin–orbit coupling. The cell is neutral, and the surface has no defects but those named."}, "known_errors": ["No measurement on a strained, capped, alloyed or partly covered metal was compared. Against 87 measured barriers on flat faces, mostly of metals, r²SCAN+rVV10's median error is 26% (0.08 eV), more often too high than too low, which misses our mark of 20%. Between cases that share an adatom or a substrate and differ by over 0.1 eV, it has the right order in 169 of 186 pairs, with a mean error of 47% of the mean difference. The measurements have errors too, and those of different laboratories sometimes differ severalfold. On the 67 that all three have, the median errors are 25% in r²SCAN+rVV10, 26% in PBEsol and 19% in RPBE.", "Against 26 measured adsorption energies of metal atoms, nearly all on metals, r²SCAN+rVV10's median error is 26% (0.53 eV; always guessing the measured median gives 15%), and it binds too strongly in 21. That misses our mark of 10%.", "A harder search from other starts, begun on another potential, was made for 24 random cases of this sort. It changed none of 31 barriers by over 0.03 eV, and 2 more had a value in only one of the searches. Rearranged structures are only met by chance, and it met one over 0.1 eV below the usual search's lowest in 1 of those cases. In one its lowest site was 1.6 eV (20%) higher.", "In 15 random cases on flat metals, two more layers with a finer k-mesh and more vacuum changed barriers by a mean of 0.01 eV (2% of their mean size) and at most 0.03 eV, and adsorption energies by a mean of 0.04 eV (1% or less of their mean size) and at most 0.14 eV. In 1 case the larger cell gave no barrier. In one more the two cells' lowest sites were unlike structures, 2.8 eV apart.", "In 11 random cases on flat metals, a wider cell changed barriers by a mean of 0.01 eV (3% of their mean size) and at most 0.07 eV, and adsorption energies by a mean of 0.04 eV (1% of their mean size) and at most 0.11 eV. In one more the two cells' lowest sites were unlike structures, 1.1 eV apart."], "meanings": "An adsorption energy is from the clean slab and the free atom, and is negative where the atom binds. A barrier for hopping is the highest saddle on the lowest route that was found from the adatom's lowest site to a copy of it, less that site's energy. A structure counts as rearranged, and not as a site, if an atom of the slab has left its place, or if the adatom lies over 2 Å below where it would touch the slab from above (by covalent radii).", "energies_eV": {"barrier for hopping, in the easiest direction": {"r²SCAN+rVV10": 0.023, "PBEsol": 0.09, "RPBE": 0.081}, "adsorption energy": {"r²SCAN+rVV10": -4.238, "PBEsol": -4.937, "RPBE": -3.609}}, "agreement_between_methods": ["The barrier for hopping spans 0.067 eV among these 3 methods, or 104% of their mean size.", "The adsorption energy spans 1.328 eV among these 3 methods, or 31% of their mean size.", "They agree on the sign of each energy that more than one of them gives."], "rates_per_second": {"about": "At 25, 100, 250 and 400 °C, for crossing one copy of that saddle from the site that its barrier counts from, by transition-state theory with no tunnelling or recrossing. Every method takes r²SCAN+rVV10's prefactors, which treat the adatom alone, on a held slab, as a quantum harmonic oscillator. The prefactors haven't been checked against measurements, and an error of 0.1 eV in a barrier changes a rate 49-fold at 25 °C and 5.6-fold at 400 °C.", "hopping, in the easiest direction": {"prefactor": "1.7e12, 1.7e12, 1.7e12, 1.7e12 (from vibrations of 1.4, 3.2 and 4.0 THz at the site, and 2.7 and 4.0 THz across the saddle)", "note": "The barrier is under 3 kT from 25 °C in r²SCAN+rVV10, and from 100 °C in PBEsol and RPBE. The motion is then no longer by separate hops, and the rate is only a scale.", "r²SCAN+rVV10": "7.1e11, 8.5e11, 1.0e12, 1.2e12", "PBEsol": "5.3e10, 1.1e11, 2.4e11, 3.7e11", "RPBE": "7.5e10, 1.4e11, 2.9e11, 4.3e11", "fastest_over_slowest": "14, 8, 4.4, 3.2"}}, "routes_in_r²SCAN+rVV10": {"barrier for hopping, in the easiest direction": "Routes of this height span the whole plane. On the corrected potential one of them has 4 moves, of 0.8, 0.8, 0.7 and 0.7 Å, and advances by (2.6, 0.0) Å."}, "sites_and_saddles_in_r²SCAN+rVV10": {"lowest site": {"place": "a bridge", "nearest_neighbours_A": "2 Cu at 2.33, 1 Cu at 2.58, 1 Cu at 2.60", "height_over_the_clean_slab's_outermost_atom_A": 1.67, "most_displaced_atom_of_the_slab": "Cu, by 0.27 Å", "adatom's_Bader_charge_e": -0.44, "adatom's_Hirshfeld_moment_muB": 1.07, "cell's_moment_muB": 1.46, "change_in_the_work_function_eV": -0.08, "atoms_around_the_adatom_A": "Ir 0.00 0.00 0.00; Cu -1.56 -0.02 -1.72; Cu 1.56 -0.02 -1.73; Cu 0.00 2.07 -1.53; Cu 0.00 -2.12 -1.51; Cu 0.00 -0.75 -3.64; Cu 2.63 2.25 -1.65; Cu -2.63 2.25 -1.65; Cu 2.63 -2.30 -1.66; Cu -2.63 -2.30 -1.66; Cu 1.30 1.48 -3.65; Cu -1.30 1.48 -3.65"}, "saddle of the hop": {"energy_over_the_lowest_site_eV": 0.023, "place": "an hcp hollow (above an atom of the second layer)", "nearest_neighbours_A": "2 Cu at 2.36, 1 Cu at 2.39", "height_over_the_clean_slab's_outermost_atom_A": 1.71, "most_displaced_atom_of_the_slab": "Cu, by 0.19 Å", "adatom's_Bader_charge_e": -0.4, "adatom's_Hirshfeld_moment_muB": 1.32, "cell's_moment_muB": 1.83, "change_in_the_work_function_eV": -0.09, "adatom's_rough_share_of_the_motion_along_the_path": 0.57, "atoms_around_the_adatom_A": "Ir 0.00 0.00 0.00; Cu -1.34 0.91 -1.71; Cu 0.13 -1.62 -1.71; Cu 1.49 0.85 -1.67; Cu -2.45 -1.42 -1.65; Cu 0.10 3.04 -1.68; Cu 2.69 -1.45 -1.68; Cu 0.10 0.05 -3.66"}, "other site 1": {"energy_over_the_lowest_site_eV": 0.008, "place": "an fcc hollow (above no atom of the second layer)", "nearest_neighbours_A": "3 Cu at 2.37", "height_over_the_clean_slab's_outermost_atom_A": 1.73, "most_displaced_atom_of_the_slab": "Cu, by 0.13 Å", "adatom's_Bader_charge_e": -0.4, "adatom's_Hirshfeld_moment_muB": 1.24, "cell's_moment_muB": 1.63, "change_in_the_work_function_eV": -0.11, "atoms_around_the_adatom_A": "Ir 0.00 0.00 0.00; Cu -1.41 -0.81 -1.73; Cu 0.00 1.63 -1.73; Cu 1.41 -0.81 -1.72; Cu -2.57 1.48 -1.68; Cu 0.00 -2.97 -1.68; Cu 2.57 1.48 -1.68; Cu -1.29 0.75 -3.71; Cu 1.29 0.75 -3.71; Cu 0.00 -1.49 -3.71"}}, "clean_surface": {"work_function_eV": {"r²SCAN+rVV10": 4.8, "PBEsol": 4.82, "RPBE": 4.47}, "top_layer's_d_band_centre_from_the_Fermi_level_eV": {"r²SCAN+rVV10": {"Cu": -2.52}}}, "free_atom": {"moment_muB": {"r²SCAN+rVV10": 3.0, "PBEsol": 3.0, "RPBE": 3.0}}, "notes_on_the_results": {"doubts": ["The methods give the adatom unlike spins at its lowest site, with 1.1 μB in r²SCAN+rVV10, 0.0 μB in PBEsol and 0.0 μB in RPBE."]}, "run_times": ["r²SCAN+rVV10 relaxation of a bulk metal in the DFT code (1 atoms): 8 s on 8 vCPUs (AMD EPYC).", "r²SCAN+rVV10 relaxation of a clean slab (64 atoms): 256 s on 16 vCPUs (AMD EPYC).", "search for sites and paths on the learned potential PET-MAD-S v1.6.0 (65 atoms): 140 s on 8 vCPUs (Intel Xeon).", "r²SCAN+rVV10 single points that steer the search in the DFT code, 2 runs (65 atoms): 293 to 626 s each on 16 vCPUs (AMD EPYC, Intel Xeon).", "search for sites and paths on the learned potential PET-MAD-S v1.6.0, corrected to the DFT points so far, 3 runs (65 atoms): 137 to 446 s each on 8 vCPUs (AMD EPYC, Intel Xeon).", "r²SCAN+rVV10 points that settle a minimum, and its search for lower states, in the DFT code, 3 runs (65 atoms): 1,196 to 1,323 s each on 16 vCPUs (AMD EPYC 9755, Intel Xeon).", "r²SCAN+rVV10 points that settle a saddle, and its search for lower states, in the DFT code, 2 runs (65 atoms): 724 to 2,870 s each on 16 vCPUs (AMD EPYC, Intel Xeon).", "r²SCAN+rVV10 single point of a clean slab, with the search for lower states, in the DFT code (64 atoms): 2,065 s on 16 vCPUs (Intel Xeon).", "r²SCAN+rVV10 states of a free atom in the DFT code (1 atoms): 242 s on 8 vCPUs (AMD EPYC).", "r²SCAN+rVV10 single points for the adatom's vibrations in the DFT code, 2 runs (65 atoms): 1,306 to 2,612 s each on 16 vCPUs (AMD EPYC 9755).", "PBEsol relaxation of a bulk metal in the DFT code (1 atoms): 7 s on 8 vCPUs (AMD EPYC).", "PBEsol relaxation of a clean slab, 2 runs (64 atoms): 19 to 200 s each on 16 vCPUs (AMD EPYC).", "PBEsol single point of a clean slab, with the search for lower states, in the DFT code (64 atoms): 229 s on 16 vCPUs (AMD EPYC).", "PBEsol states of a free atom in the DFT code (1 atoms): 30 s on 8 vCPUs (AMD EPYC).", "PBEsol points that settle a minimum, and its search for lower states, in the DFT code, 3 runs (65 atoms): 297 to 558 s each on 16 vCPUs (AMD EPYC, Intel Xeon).", "PBEsol points that settle a saddle, and its search for lower states, in the DFT code, 2 runs (65 atoms): 521 to 863 s each on 16 vCPUs (Intel Xeon, Intel Xeon 6975P-C).", "RPBE relaxation of a bulk metal in the DFT code (1 atoms): 6 s on 8 vCPUs (AMD EPYC).", "RPBE relaxation of a clean slab, 2 runs (64 atoms): 25 to 229 s each on 16 vCPUs (AMD EPYC).", "RPBE single point of a clean slab, with the search for lower states, in the DFT code (64 atoms): 277 s on 16 vCPUs (AMD EPYC).", "RPBE states of a free atom in the DFT code (1 atoms): 49 s on 8 vCPUs (AMD EPYC).", "RPBE points that settle a minimum, and its search for lower states, in the DFT code, 3 runs (65 atoms): 307 to 862 s each on 16 vCPUs (AMD EPYC, Intel Xeon 6975P-C).", "RPBE points that settle a saddle, and its search for lower states, in the DFT code, 2 runs (65 atoms): 365 to 572 s each on 16 vCPUs (AMD EPYC, Intel Xeon)."]}